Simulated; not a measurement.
{"formula": "Y2Ti2O5Se2", "space_group": "I4/mmm", "property": "infrared spectrum", "method": {"name": "r²SCAN, from the harmonic vibrations at Γ and the Born charges", "program": "dft", "known_error": "In our tests of r²SCAN on 200 measured infrared and Raman lines of 41 crystals, half of the frequencies were within 1.6% and nine in ten within 7%, soft ones worst, but no intensity was compared with a measurement."}, "notes": ["By symmetry, the optical modes are 4A1g + B1g + 5Eg, seen in Raman spectra alone; 4A2u + 5Eu, seen in infrared spectra alone; and B2u, seen in neither.", "Only a few kinds of bond are examined in naming a mode's motion, so it may also stretch others.", "The lines are at their harmonic, transverse frequencies. Stability away from Γ wasn't calculated. Intensities are areas, averaged over directions and for a mole of the formula as it's written. A relative one has the largest as 100, and is null where symmetry forbids the line. Brackets give the direction of the field that is absorbed. Only the main shares of the kinetic energy are given."], "caution": "Some of these results are doubtful; see the notes after them.", "structure": {"cell": {"a": 3.797, "c": 24.133}, "sites": [["Y", "4e", 0, 0, 0.3439], ["Ti", "4e", 0, 0, 0.0745], ["O", "2a", 0, 0, 0], ["O", "8g", 0, 0.5, 0.0936], ["Se", "4e", 0, 0, 0.201]], "relaxed_in": "r²SCAN", "starting_structure": "a calculated one from the Alexandria database"}, "values": {"infrared_active_lines": 9, "strongest_line_cm-1": 858, "its_intensity_km_per_mol": 6178, "total_intensity_km_per_mol": 22154, "highest_polar_longitudinal_frequency_cm-1": 1015, "lines": [{"frequency_cm-1": 59, "symmetry": "Eg", "relative_intensity": null, "raman_active": true, "kinetic_energy": "Y 43%, Se 28%, Ti 17%"}, {"frequency_cm-1": 93, "symmetry": "A1g", "relative_intensity": null, "raman_active": true, "kinetic_energy": "Y 52%, Se 41%"}, {"frequency_cm-1": 120, "symmetry": "Eu (⊥ c)", "relative_intensity": 26, "raman_active": false, "kinetic_energy": "Ti 60%, Se 27%"}, {"frequency_cm-1": 123, "symmetry": "A2u (∥ c)", "relative_intensity": 13, "raman_active": false, "kinetic_energy": "Se 63%, Ti 27%"}, {"frequency_cm-1": 136, "symmetry": "Eg", "relative_intensity": null, "raman_active": true, "kinetic_energy": "Ti 75%, Se 22%"}, {"frequency_cm-1": 183, "symmetry": "Eu (⊥ c)", "relative_intensity": 2, "raman_active": false, "kinetic_energy": "Se 42%, Y 38%"}, {"frequency_cm-1": 189, "symmetry": "Eg", "relative_intensity": null, "raman_active": true, "kinetic_energy": "Se 49%, Y 28%, O 16%"}, {"frequency_cm-1": 203, "symmetry": "A1g", "relative_intensity": null, "raman_active": true, "kinetic_energy": "Se 59%, Y 38%"}, {"frequency_cm-1": 209, "symmetry": "A2u (∥ c)", "relative_intensity": 2, "raman_active": false, "kinetic_energy": "Y 56%, Ti 30%"}, {"frequency_cm-1": 210, "symmetry": "Eu (⊥ c)", "relative_intensity": 81, "raman_active": false, "kinetic_energy": "O 80%"}, {"frequency_cm-1": 226, "symmetry": "Eg", "relative_intensity": null, "raman_active": true, "kinetic_energy": "O 72%, Y 25%"}, {"frequency_cm-1": 230, "symmetry": "Eu (⊥ c)", "relative_intensity": 49, "raman_active": false, "kinetic_energy": "O 81%, Y 18%"}, {"frequency_cm-1": 285, "symmetry": "B2u", "relative_intensity": null, "raman_active": false, "kinetic_energy": "O 100%"}, {"frequency_cm-1": 298, "symmetry": "B1g", "relative_intensity": null, "raman_active": true, "kinetic_energy": "O 100%"}, {"frequency_cm-1": 353, "symmetry": "A1g", "relative_intensity": null, "raman_active": true, "kinetic_energy": "O 48%, Ti 44%"}, {"frequency_cm-1": 411, "symmetry": "A2u (∥ c)", "relative_intensity": 40, "raman_active": false, "kinetic_energy": "O 81%, Ti 15%"}, {"frequency_cm-1": 508, "symmetry": "Eg", "relative_intensity": null, "raman_active": true, "kinetic_energy": "O 100%", "motion": "stretches Ti–O"}, {"frequency_cm-1": 509, "symmetry": "Eu (⊥ c)", "relative_intensity": 45, "raman_active": false, "kinetic_energy": "O 100%", "motion": "stretches Ti–O"}, {"frequency_cm-1": 574, "symmetry": "A1g", "relative_intensity": null, "raman_active": true, "kinetic_energy": "Ti 55%, O 43%"}, {"frequency_cm-1": 858, "symmetry": "A2u (∥ c)", "relative_intensity": 100, "raman_active": false, "kinetic_energy": "O 90%", "motion": "stretches Ti–O"}]}, "ground_state": {"method": "r²SCAN", "program": "dft", "energy_above_hull_meV_per_atom": 0, "magnetic_order": "none"}, "notes_on_the_results": {"notes": ["The second strongest line, at 210 cm⁻¹, is 81% as strong as the strongest, so a small error could make them change places.", "The Born charges, as means over directions and each element's atoms, are 3.71 for Y, 6.93 for Ti, −3.32 for O and −2.34 for Se. A line's dipole needn't follow from the mean Born charges, since their principal values run from −9.40 to −0.88 for O.", "The remaining notes are on the crystal's structure and ground state.", "At its size, the gap in r²SCAN is typically 20 to 40% too narrow, by our tests, and can be under half the real one."]}, "run_times": {"this_property": ["r²SCAN DFPT Γ-point phonons, permittivity and Born charges with their ground state (11 atoms, 200 k-points, further k-points of its own for the field's response): 60 s on 16 vCPUs (AMD EPYC)."]}}